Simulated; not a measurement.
{"formula": "SrTaF7", "space_group": "P2_1/m", "property": "doping limits", "method": {"name": "r²SCAN supercells of the charged native defects, at one k-point, corrected for their size, and set against HSE06's band edges", "program": "VASP 6.6.1, with our DFT code for the band edges and the permittivity, and pydefect 0.10.1 for the correction", "known_error": "Where two crystals' limits differed by 0.75 eV or more, the one with the lower value had reached the higher measured carrier density in 26 of 26 p-type pairs, mostly against three oxides, and 36 of 47 n-type ones, and in wide gaps the limits can be too hopeful by 0.7 eV or more."}, "notes": ["The limits are from vacancies of Sr, Ta and F; the vacancy of a whole TaF₇ ion; interstitial Sr, Ta and F; the antisites F on Sr, F on Ta, Sr on F, Ta on F, Ta on Sr and Sr on Ta. Of the sites of F, only three were calculated. Net charges are in brackets, with any spin. With its electrons paired, each is taken at its usual charges, or, if it has none, at growing charges of both signs, up to one that is too great for it, and beyond 4 only as far as its ions' full charges lead. Unpaired electrons are tried where one of those states has a level for them. A listed state needn't be the defect's stable one anywhere in the gap, and at a high charge may include carriers that the host traps beside it. No molecular ion was calculated as an interstitial. The supercell has 72 atoms, and its images lie 9.9 Å apart. There, at one mean-value k-point, away from Γ, VASP relaxed 82 defect structures with PBEsol, and then, with r²SCAN, each defect's best at each charge that it held. A relaxation stops, often at its first step in the second functional, once it is predicted to gain under 4 meV more in the first or 8 meV in the second, and that gain is counted. One that runs out of steps may have up to 50 meV left. The size correction (after Kumagai and Oba) uses a static permittivity of 7.7 to 8.6 by axis.", "A limit is the Fermi level at which the first of these native defects costs nothing, and says nothing of whether a dopant dissolves or is shallow. The growth may be as rich in F as the element is at 0 K, and isn't limited by the hot gas.", "The remaining notes are on the crystal's structure and ground state.", "The gap of a halide in r²SCAN is typically 25 to 35% too narrow, by our tests."], "caution": "Some of these results are doubtful; see the notes after them.", "values": {"host_band_gap_eV": 7.85, "p_type_limit_above_valence_band_eV": null, "n_type_limit_below_conduction_band_eV": 0.43, "growth_for_these_limits": "the best for each doping", "are_only_lower_bounds": true}, "structure": {"cell": {"a": 4.875, "b": 7.218, "c": 6.718, "beta": 94.29}, "sites": [["Sr", "2e", 0.031, 0.25, 0.3169], ["Ta", "2e", 0.4644, 0.25, 0.7817], ["F", "2e", 0.1671, 0.25, 0.9542], ["F", "2e", 0.5837, 0.25, 0.5053], ["F", "2e", 0.649, 0.25, 0.0514], ["F", "4f", 0.1923, 0.0758, 0.6412], ["F", "4f", 0.3239, 0.5264, 0.2155]], "relaxed_in": "r²SCAN", "starting_structure": "a calculated one from the Materials Project"}, "ground_state": {"method": "r²SCAN", "program": "our DFT code", "energy_above_hull_meV_per_atom": 0, "magnetic_order": "none"}, "notes_on_the_results": {"notes": ["Aligned by the mean electrostatic potential, HSE06's valence-band top lies 1.09 eV below r²SCAN's, and its conduction-band bottom 0.49 eV above r²SCAN's, whose gap is 6.26 eV with the supercell's settings. These values leave out spin–orbit coupling, which narrows the ground state's gap by 0.04 eV. HSE06 can make a gap this wide too narrow, and both limits too hopeful. In our tests the limits were up to 0.7 eV too hopeful in main-group oxides and nitrides, and the gaps fell shortest in salts, while those of titanates and a tantalate were about right. The chemical potentials are bounded by the crystal's competing phases, calculated in our DFT code with r²SCAN at 0 K. Any lower form of its own formula is ignored.", "p-type limit: not settled, since the whole cell rearranged around F on Ta (4+), which might pin first. The structures that did settle put it at 0.84 eV or more, counted from the valence-band top into the gap. With the Fermi level at that value, the F vacancy (+) costs nothing. This is with chemical potentials, counted from the elements at 0 K, of −13.64 eV for Sr, −20.81 eV for Ta and 0.00 eV for F, in equilibrium with F₂ and solid TaF₅ from the Materials Project.", "In that growth, with the Fermi level at the valence-band top, the formation energies, in the order in which the donors would pin it, are −0.84 eV for the F vacancy (+), −2.13 eV for Ta on Sr (3+), −1.69 eV for Ta on Sr (4+, spin 1/2), −0.69 eV for the TaF₇ vacancy (2+), −0.02 eV for interstitial F (+), 1.43 eV for Sr on F (3+), 1.16 eV for F on Ta (2+), 1.56 eV for interstitial Sr (2+), 1.21 eV for F on Ta (+, spin 1/2), 3.53 eV for Ta on Sr (2+, spin 1/2), 6.50 eV for Sr on F (2+, spin 1/2), 14.17 eV for Ta on F (3+, spin 1/2), 7.91 eV for interstitial Sr (+, spin 1/2), 18.60 eV for Ta on F (2+), 12.85 eV for Sr on F (+, spin 1) and 24.42 eV for Ta on F (+, spin 1/2). Where a defect costs more at a greater charge, by these energies it never takes that charge with the Fermi level in the gap. For a lower form of interstitial Sr (2+), interstitial Ta (5+), a lower form of Sr on F (+, spin 1), a lower form of Sr on F (3+), Ta on F (4+) and Ta on F (6+) there is only a rough estimate from PBEsol, by which each would pin the Fermi level later. Around the F vacancy (+), its nearest Ta (at first 1.96 Å away) moves about 0.2 Å outwards, and its nearest F (at first 2.39 Å away) moves about 0.45 Å inwards.", "n-type limit: 0.43 eV, counted from the conduction-band bottom into the gap. With the Fermi level there, the Sr vacancy (2−) costs nothing. This is in the growth that favours n-type doping most, with chemical potentials, counted from the elements at 0 K, of −4.03 eV for Sr, 0.00 eV for Ta and −4.35 eV for F, in equilibrium with elemental Ta and solid SrF₂ from the Materials Project.", "In that growth, with the Fermi level at the conduction-band bottom, the formation energies, in the order in which the acceptors would pin it, are −0.85 eV for the Sr vacancy (2−), −0.40 eV for interstitial F (−), 0.13 eV for F on Sr (3−), 1.14 eV for Sr on Ta (3−), 1.08 eV for the F vacancy (−), 4.43 eV for F on Sr (2−, spin 1/2), 5.47 eV for Sr on Ta (2−, spin 1/2), 19.12 eV for F on Ta (2−, spin 1), 9.67 eV for F on Sr (−) and 23.43 eV for F on Ta (−, spin 3/2). For the Ta vacancy (5−), F on Ta (4−) and F on Ta (3−) there is only a rough estimate from PBEsol, by which each would pin the Fermi level later. Around the Sr vacancy (2−), its 10 nearest F (at first 2.48 to 2.89 Å away) move about 0.1 Å outwards.", "The TaF₇ vacancy (3+) and F on Sr (+) are left out, since each doesn't hold that charge here, and takes electrons from the valence band or from distant atoms. Sr on F (−), Ta on F (2−) and Ta on F (−) are left out, since each doesn't hold that charge here, and gives electrons to the conduction band or to distant atoms. F on Ta (6−) is left out, since it gave no energy, so a limit may in truth lie deeper in the gap. Whether a defect holds a charge was tested only in PBEsol or r²SCAN, so a state that is left out might be held with the Fermi level between r²SCAN's band edge and HSE06's. The n-type limit lies beyond r²SCAN's own band edge, so such a state could pin the Fermi level sooner. One of the runs for each of F on Ta (2+), F on Sr (3−) and F on Ta (2−, spin 1) gave no usable energy, so a cheaper form may have been missed. A hole or an electron in a wide orbital that is made of a band's own states is taken to move with that band's edge from r²SCAN to HSE06. The formation energies above include that change, which is 1.09 eV for Ta on Sr (4+, spin 1/2).", "A self-trapped electron in the perfect crystal, which isn't counted here, costs nothing with the Fermi level 1.27 eV below the conduction-band bottom, so by this method it pins the Fermi level there first."]}, "run_times": {"this_property": ["Our DFT code, r²SCAN single point (18 atoms, 40 k-points): 8 s on 4 vCPUs (AMD EPYC).", "Our DFT code, HSE06 single point with band energies (18 atoms, 24 k-points, bands at 2 k-points): 48 s on 16 vCPUs (AMD EPYC).", "Our DFT code, r²SCAN single point with band energies (18 atoms, 72 k-points, bands at 4 k-points): 11 s on 4 vCPUs (AMD EPYC).", "Our DFT code, r²SCAN DFPT Γ-point phonons, permittivity and Born charges with their ground state (18 atoms, 40 k-points, further k-points of its own for the field's response): 30 s on 16 vCPUs (AMD EPYC).", "pydefect, finite-size charge corrections, 105 runs: 2 to 4 s each on 4 vCPUs, summing to 3.9 min.", "Its runs, timed or not, include those on the perfect crystal, and any on an element, but not those behind its hull of competing phases."]}}